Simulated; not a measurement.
{"formula": "La2GaAl", "space_group": "P2_1/m", "property": "orbital make-up of the electronic states", "method": {"name": "r²SCAN, with Löwdin's projections of the states", "program": "our DFT code", "known_error": "In our tests on 61 crystals, our DFT code and VASP agreed within 0.05 eV on a centre and 1 point on a share nine times in ten, but another choice of orbitals often changes a share by 10 to 60% of itself, and typically moves a centre by 0.1 eV, or by 0.3 for an early metal's d and 0.7 for a metal's p."}, "notes": ["Our DFT code projects the states on free atoms' orbitals, made orthogonal by Löwdin's method, and our own script averages over energy, so counts and shares are approximate.", "A shell's centre is the mean energy of the middle 80% of its filled states, over all its element's atoms, and its marks are the means around their 10% and 90% points. Its count includes its share of the bonds, so a formally empty shell has one too.", "Energies are from the Fermi level, and states are counted down to −12 eV, or −17 for La 5d, Ga 4s, Ga 4p and Al 3p. A shell may have gaps between its marks, so its centre is a mean and needn't be a level. Weight in a distant band can pull a mark far out, and the centre too.", "Densities of states are of both spins, and are converged to about 5%, except beside narrow peaks and in dips. Those at the Fermi level are averaged over about 0.1 eV, so beside a steep edge they take in its tail.", "The rest of the states lies in shells that aren't named, such as most elements' outer s, or in no orbital, as between the atoms. Most metals' empty p shells aren't projected on, so their neighbours' counts and shares take in part of that weight.", "The d shell of La is wide enough to take in part of the neighbours' states, so its weight in the filled states and at the Fermi level can be too high.", "The f shell of La is empty in the free atom, so its count is mixed in from other states, and its weight in the filled states and at the Fermi level depends much on the projection."], "caution": "The crystal's structure or ground state is in some doubt; see the notes after the results.", "structure": {"cell": {"a": 6.249, "b": 4.287, "c": 9.065, "beta": 108.02}, "sites": [["La", "2e", 0.2103, 0.25, 0.4295], ["La", "2e", 0.7128, 0.25, 0.9298], ["Ga", "2e", 0.1489, 0.25, 0.786], ["Al", "2e", 0.6561, 0.25, 0.2798]], "relaxed_in": "r²SCAN", "starting_structure": "a calculated one from the Alexandria database"}, "values": {"filled_shells": {"La 5d": {"electrons_per_atom": 2.1, "centre_eV": -1.26, "lower_mark_eV": -4.8, "upper_mark_eV": -0.2}, "La 4f": {"electrons_per_atom": 0.1, "centre_eV": -0.87, "lower_mark_eV": -3.3, "upper_mark_eV": -0.2}, "Ga 4s": {"electrons_per_atom": 1.1, "centre_eV": -5.94, "lower_mark_eV": -7.1, "upper_mark_eV": -3.0}, "Ga 4p": {"electrons_per_atom": 2.3, "centre_eV": -1.46, "lower_mark_eV": -4.3, "upper_mark_eV": -0.3}, "Al 3p": {"electrons_per_atom": 2.1, "centre_eV": -1.45, "lower_mark_eV": -5.3, "upper_mark_eV": -0.3}}, "states_at_the_fermi_level_per_eV_per_atom": 0.68, "mean_states_per_eV_per_atom_in_ranges_from_the_fermi_level": {"−1.5 to 0 eV": 1.03, "−0.3 to 0 eV": 0.99, "0 to 0.3 eV": 0.71, "0 to 1.5 eV": 0.76}, "shares_at_the_fermi_level_percent": {"La 5d": 59, "Ga 4p": 14, "Al 3p": 14, "La 4f": 4, "Ga 4s": 1, "the rest": 8}, "states_at_the_fermi_level_per_eV_per_atom_of_its_element": {"La 5d": 0.8, "La 4f": 0.058, "Ga 4s": 0.014, "Ga 4p": 0.39, "Al 3p": 0.38}}, "ground_state": {"method": "r²SCAN", "program": "our DFT code", "energy_above_hull_meV_per_atom": 22, "magnetic_order": "ferromagnetic", "kind_of_order_is_decided_in_this_method": false}, "notes_on_the_results": {"notes": ["Within 1.5 eV of the Fermi level the density of states, per eV and atom and averaged over about 0.1 eV, is highest (1.54) at −0.40 eV. It stays above half of that from −0.88 to −0.08 eV. Within 1.5 eV of the Fermi level it is lowest (0.58) at +1.00 eV.", "The remaining notes are on the crystal's structure and ground state.", "The magnetic order is undecided, since the lowest states are too close to rank with confidence. DFT often gives a metal weak moments that the real one lacks, so this one's may not be real."]}, "run_times": {"this_property": ["Our DFT code, r²SCAN single point with density of states, 2 runs (8 atoms, 192 k-points, 1,320-point k-mesh for the density of states, spin-polarised): 50 s to 1.8 min each on 16 vCPUs."]}}